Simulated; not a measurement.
{"formula": "CaMgGe2", "space_group": "Pnma", "property": "electric field gradients and quadrupole couplings", "method": {"name": "r²SCAN", "program": "dft", "known_error": "In our tests on 74 crystals, 83 quadrupole couplings of various elements lay typically 10% from the measured ones, and within 25% four times in five, though small ones can be far off."}, "notes": ["The gradients are for atoms at rest. Vzz is the tensor's principal value of largest size. A coupling is the size of eQVzz/h, for the isotope's tabulated quadrupole moment Q (Stone, IAEA, INDC(NDS)-0833, 2021). A site's number counts its element's sites in the structure's order."], "caution": "Some of these results are doubtful; see the notes after them.", "structure": {"cell": {"a": 8.218, "b": 3.901, "c": 11.076}, "sites": [["Ca", "4c", 0.1175, 0.25, 0.1359], ["Mg", "4c", 0.4978, 0.25, 0.8882], ["Ge", "4c", 0.1771, 0.25, 0.8121], ["Ge", "4c", 0.242, 0.25, 0.4441]], "relaxed_in": "r²SCAN", "starting_structure": "a calculated one from the Alexandria database"}, "values": {"sites": {"Ca": {"Vzz_1e21_V_per_m2": -1.76, "asymmetry": 0.27, "isotope": "43Ca", "quadrupole_coupling_size_MHz": 1.74, "highest_NQR_line_MHz": 0.369}, "Mg": {"Vzz_1e21_V_per_m2": 0.65, "asymmetry": 0.74, "Vzz_axis": "along b", "isotope": "25Mg", "quadrupole_coupling_size_MHz": 3.13, "highest_NQR_line_MHz": 0.865}, "Ge1": {"Vzz_1e21_V_per_m2": -9.63, "asymmetry": 0.47, "isotope": "73Ge", "quadrupole_coupling_size_MHz": 45.6, "highest_NQR_line_MHz": 7.47}, "Ge2": {"Vzz_1e21_V_per_m2": -4.7, "asymmetry": 0.73, "isotope": "73Ge", "quadrupole_coupling_size_MHz": 22.3, "highest_NQR_line_MHz": 3.55}}}, "ground_state": {"method": "r²SCAN", "program": "dft", "energy_above_hull_meV_per_atom": 72, "magnetic_order": "none"}, "notes_on_the_results": {"notes": ["At Ca, Ge1 and Ge2, a coarser mesh of k-points may change the gradient by up to a quarter, or by 0.04 × 10²¹ V/m² where it is small."]}, "run_times": {"this_property": ["r²SCAN single point with electric field gradients, 2 runs (16 atoms): 17 s (560 k-points) and 22 s (264 k-points) on 16 vCPUs."]}}